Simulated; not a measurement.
{"formula": "AcCrOsO6", "space_group": "P312", "property": "magnetic ground state among collinear orders", "method": {"name": "r²SCAN+U (U = 1 eV on Cr)", "program": "dft", "known_error": "On oxides and halides with a U in our tests, it told rightly whether a magnet has a net moment or is an antiferromagnet in 158 of 184, missed measured ordered moments by 0.3 μB on average, and gave an order to 10 of 11 that really have none."}, "notes": ["The moments are spins alone, and a site's is that within a sphere whose radius is about 0.4 of its atom's shortest bond. That holds only a third to three quarters of a 4d or 5d ion's spin.", "The values with spin–orbit coupling rest on a further run, with no atom moved and the spins started along c. All the others leave it out.", "The magnetic orders were compared without spin–orbit coupling, which is strong on Os, and can change which is lowest."], "caution": "Some of these results are doubtful; see the notes after them.", "values": {"magnetic_order": "antiferromagnetic", "kind_of_order_is_decided_in_this_method": true, "net_moment_μB_per_formula_unit": 0.0, "site_moments_μB": {"Cr": [2.31, -2.31], "Os": [0.87, -0.87], "O": [0.11, -0.11, 0.08, -0.08, 0.04, -0.04]}, "with_spin_orbit": {"sizes_of_spin_moments_μB": {"Cr": 2.31, "Os": 0.82}}, "without_it_on_the_same_k_points": {"sizes_of_spin_moments_μB": {"Cr": 2.31, "Os": 0.87}}, "list_of_orders": [{"order": "parallel spins (1.1 μB on Os)", "energy_meV_per_magnetic_atom": 0}, {"order": "spins opposed in 1/3 of the Cr–Os pairs at 2.99 Å, all of the Cr–Cr pairs at 5.32 Å and all of the Cr–Os pairs at 5.97 Å", "energy_meV_per_magnetic_atom": 6.4}, {"order": "spins opposed in 1/3 of the Cr–Os pairs at 2.99 Å, all of the Cr–Cr pairs at 5.32 Å and 2/3 of the Cr–Os pairs at 5.97 Å", "energy_meV_per_magnetic_atom": 8.4}, {"order": "the ground state's order (spins opposed in 2/3 of the Cr–Os pairs at 2.99 Å, all of the Cr–Cr pairs at 5.32 Å and none of the Cr–Os pairs at 5.97 Å)", "energy_meV_per_magnetic_atom": 18.5}, {"order": "Cr opposed to Os (spins opposed in all of the Cr–Os pairs at 2.99 Å, none of the Cr–Cr pairs at 5.32 Å and all of the Cr–Os pairs at 5.97 Å)", "energy_meV_per_magnetic_atom": 36}]}, "structure": {"cell": {"a": 5.184, "c": 5.317}, "sites": [["Cr", "1a", 0, 0, 0], ["Ac", "1d", "1/3", "2/3", 0.5], ["Os", "1e", "2/3", "1/3", 0], ["O", "6l", 0.3394, 0.0497, 0.7977]], "relaxed_in": "r²SCAN+U (U = 1 eV on Cr)", "starting_structure": "a calculated one from the Alexandria database"}, "ground_state": {"method": "r²SCAN+U", "program": "dft", "energy_above_hull_meV_per_atom": 19}, "notes_on_the_results": {"notes": ["By their coarse meshes of k-points, the list's energies can be several meV off.", "Spins are opposed in 2/3 of the Cr–Os pairs at 2.99 Å. The spins form (101) layers 1.1 to 2.3 Å apart, two up and two down.", "This is the lowest state found from ten collinear starts. The list's distances and energies, per Cr or Os atom, are from rougher runs with fewer k-points, on the structure relaxed from parallel spins. With the two compared states relaxed and with the full k-points, this state lies 4.2 meV per Cr or Os atom below parallel spins. The list leaves out further states, from +15.8 up.", "In its magnetic order, a distortion strains the crystal by up to 1.8% and shifts atoms by up to 0.04 Å, which is averaged out in the structure that is given. Before that averaging, Os has 6 O (2 at 1.90, 2 at 1.92 and 2 at 1.96 Å).", "The electrons with a U may settle in several states, and this is the lowest that a search found in this cell.", "The crystal comes out as a metal with its U, which suits insulators: a U favours moments, and an order of charges or orbitals that would open a gap can be missed."]}}